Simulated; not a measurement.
{"formula": "Bi2MnTe4", "space_group": "R-3m", "property": "the optical frequencies, with the atoms that move in each", "method": {"name": "lattice dynamics at Γ, starting from the crystal as relaxed in vdW-DF2", "program": "VASP 6.6.1", "run_in": "vdW-DF2", "as_run": ["VASP calculated the vibrations at Γ from displacements in vdW-DF2, for the relaxed crystal, in its magnetic order and averaged over that order's domains."], "in_general": "The harmonic frequencies at the zone centre of the primitive cell are calculated in the ground state's own method and magnetic order, for a metal or an insulator. They leave out the longitudinal shift, anharmonicity and the rest of the zone, so they can't show that a crystal is stable. Against 15 or more crystals' measurements, r²SCAN's and HSE06's highest frequency was typically 2 or 3% off, more if soft. Our DFT code gives the force constants, or VASP the forces on displaced atoms, from which our own scripts take them. The scripts impose the crystal's symmetry and the acoustic sum rule, and find the modes."}, "notes": ["VASP calculated the vibrations at Γ from displacements in vdW-DF2, for the relaxed crystal, in its magnetic order and averaged over that order's domains."], "structure": {"cell": {"a": 4.51, "c": 43.328}, "sites": [["Bi", "6c", 0, 0, 0.4217], ["Mn", "3a", 0, 0, 0], ["Te", "6c", 0, 0, 0.1293], ["Te", "6c", 0, 0, 0.297]], "relaxed_in": "vdW-DF2", "starting_structure": "a measured one from the Crystallography Open Database"}, "values": {"lowest_optical_vibration_at_Γ_in_cm⁻¹": 22, "highest_vibration_at_Γ_without_the_longitudinal_shift_in_cm⁻¹": 131}, "notes_on_the_results": {"notes": ["Optical vibrations at Γ in cm⁻¹, each with the element that has the largest share of its kinetic energy: 22 (×2, 70% Bi), 38 (×2, 59% Te), 39 (55% Bi), 48 (×2, 87% Te), 67 (×2, 68% Mn), 72 (81% Te), 93 (×2, 82% Te), 97 (×2, 59% Te), 103 (99% Te), 110 (67% Mn), 130 (56% Te), 131 (40% Te). In a polar crystal these are the transverse frequencies.", "Each element's frequency in cm⁻¹, if one of its atoms moved in every primitive cell, all in step, with the other atoms held, as a root mean square over sites and directions: Bi 64, Mn 88 and Te 76. The root mean square of all the frequencies at Γ, with the three acoustic ones as zero, is 75 cm⁻¹."]}, "run_times": {"this_calculation": ["VASP, vdW-DF2 forces in one displaced cell for Γ phonons, 16 runs (14 atoms, 80 k-points, spin-polarised): 6.8 to 17 min each on 16 vCPUs (AMD EPYC), summing to 3.1 h."]}}